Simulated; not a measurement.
{"material": "Tl(0001) on N-ended Ta₂N(0001) (ε-Fe₂N structure)", "family": "metal films on conducting carbides and nitrides", "design": {"metal": "Tl(0001)", "substrate": "Ta2N(0001):N"}, "interface": "Tl(0001) on N-ended Ta₂N(0001) (ε-Fe₂N structure)", "metal_structure": "hcp", "model": "A clean film on a clean face, at 0 K. It is strained to a common cell with at least six of its atoms to a layer, and never to a smaller one or a multiple of that, even where the two lattices match, so it usually meets the face at many different sites. The work of adhesion is the work to part them, or twice the metal's surface energy if that is less. The contact angle follows from it by the Young–Dupré equation.", "method": "r²SCAN+rVV10 with PAW at 450 eV, in the DFT code. The learned potential PET-MAD searched for the face's reconstruction and the film's placing, and DFT relaxed the lowest that it found, with the ceramic's lower half held and the film's outer layers rigid. There is no dipole correction. Each material's crystal and surface energy, and an insulator's band edges, were calculated once beforehand, and aren't among this design's timed runs.", "check_against_measurements": {"summary": "The work of adhesion was compared with published wetting, mostly read at second hand (Samsonov 1980, Xiao 1996, Nicholas 1998, Frage 2002, and others). Nearly all is of liquid drops, whose works were divided by 0.78, the median ratio of the liquids' measured tensions to the calculated surface energies. Only six pairs on these crystals were scored, too few for a verdict. Changes between Ag, Cu, Co and Ni on TiN were 0.89 J/m² off, against 1.68 for predicting none. The one change of substrate was 2.7 J/m² off, against a single doubtful angle for Co on ZrN, so the least change is supported only for a change of metal. On TiN and TiC, Ag, Cu, Co and Sn came out 0.5 to 1.2 J/m² too high. Pairs that reacted in the laboratory or were disputed were left out, though some are allowed here, such as Co on TiC. The angle was not scored, and the height is unchecked. Those six are all on the rock salt structure. Two that were found later, Cu on Mo₂C and Ag on Ti₂SnC, were missed by 0.1 and 0.2 J/m². The second was calculated to wet fully, so its value is just twice silver's surface energy. The other structures are unchecked, as are films of Sb, Bi and compounds.", "properties": {"work of adhesion": {"bar": "missed, with an error in a change of 1.30 J/m² where at most 0.45 was allowed, on 4 independent changes where 8 were needed", "least_change_taken_as_resolved": "1.5 J/m²"}}}, "warnings": ["This face's ending names its highest atoms, or an ionic crystal's highest cation, which needn't make up its whole outer plane."], "work_of_adhesion_J_per_m2": 0.85, "work_to_part_J_per_m2": 0.85, "work_to_part_before_sides_relax_J_per_m2": 1.02, "work_to_part_by_PET_MAD_J_per_m2": 0.77, "given_back_as_sides_relax_J_per_m2": {"film": 0.12, "ceramic": 0.05}, "contact_angle_degrees": 36, "metal_surface_energy_J_per_m2": 0.47, "ceramic_surface_energy_mean_of_both_faces_J_per_m2": 3.24, "first_layer_above_highest_ceramic_atom_angstrom": 2.31, "first_layer_to_nearest_ceramic_atom": {"Tl–Ta": {"least_angstrom": 3.31, "mean_angstrom": 3.54, "film_atoms": 7, "film_atoms_near_the_least": 6, "near_means_within_angstrom": 0.35}, "Tl–N": {"least_angstrom": 2.67, "mean_angstrom": 2.87, "film_atoms": 7, "film_atoms_near_the_least": 4, "near_means_within_angstrom": 0.35}}, "in_the_top_angstrom_of_a_cell_of_the_bare_face": "2 N and 3 Ta", "area_angstrom2": 72.4, "film_principal_strains": [-0.0095, -0.0095], "angle_as_laid_between_film_shortest_in_plane_bond_and_face_shortest_repeat_degrees": 10.9, "k_mesh": [3, 3, 1], "crystals": ["Ta₂N is indexed in P-31m, with a = 5.279 Å, c = 4.921 Å, as DFT relaxed it. It started from the Materials Project's entry mp-1079438, which PET-MAD relaxed first."], "structure_relaxed_by_PET_MAD": {"cell_angstrom": [[-7.918, -4.572, 0.0], [0.0, -9.143, 0.0], [0.0, 0.0, 30.353]], "elements": ["Ta", "Ta", "Ta", "Ta", "Ta", "Ta", "Ta", "Ta", "Ta", "N", "N", "N", "Ta", "Ta", "Ta", "Ta", "Ta", "Ta", "Ta", "Ta", "Ta", "N", "N", "N", "N", "N", "N", "Ta", "Ta", "Ta", "Ta", "Ta", "Ta", "Ta", "Ta", "Ta", "N", "N", "N", "Ta", "Ta", "Ta", "Ta", "Ta", "Ta", "Ta", "Ta", "Ta", "N", "N", "N", "N", "N", "N", "Tl", "Tl", "Tl", "Tl", "Tl", "Tl", "Tl", "Tl", "Tl", "Tl", "Tl", "Tl", "Tl", "Tl", "Tl", "Tl", "Tl", "Tl", "Tl", "Tl", "Tl", "Tl", "Tl", "Tl", "Tl", "Tl", "Tl", "Tl"], "positions_angstrom": [[-3.557, -6.166, 5.5], [-0.917, -1.594, 5.5], [-6.196, -10.738, 5.5], [-0.918, -7.548, 5.501], [-6.197, -7.548, 5.501], [-3.558, -2.977, 5.501], [-3.436, -9.144, 5.504], [-0.796, -4.572, 5.504], [-6.075, -4.572, 5.504], [-7.918, -4.572, 6.625], [-5.278, -9.143, 6.625], [-2.639, -4.572, 6.625], [-4.405, -7.63, 7.87], [-1.766, -3.058, 7.87], [-7.045, -12.202, 7.87], [-1.766, -6.085, 7.87], [-7.045, -6.085, 7.87], [-4.405, -10.657, 7.87], [-1.748, -9.143, 7.868], [-7.027, -9.143, 7.868], [-4.387, -4.572, 7.868], [-2.64, -7.62, 9.115], [-0.0, -3.048, 9.115], [-5.279, -3.048, 9.115], [-5.279, -6.096, 9.115], [-2.64, -1.524, 9.115], [0.0, -6.096, 9.115], [-3.524, -6.101, 10.375], [-0.882, -1.531, 10.378], [-6.16, -10.674, 10.371], [-0.884, -7.62, 10.37], [-6.161, -7.617, 10.374], [-3.522, -3.047, 10.376], [-3.515, -9.144, 10.377], [-0.875, -4.573, 10.372], [-6.152, -4.576, 10.376], [-7.921, -13.715, 11.562], [-5.276, -9.145, 11.562], [-2.636, -4.568, 11.562], [-4.388, -7.591, 12.799], [-1.748, -3.023, 12.804], [-7.024, -12.17, 12.783], [-1.748, -6.123, 12.781], [-7.021, -6.119, 12.801], [-4.384, -10.692, 12.801], [-1.791, -9.148, 12.804], [-7.067, -9.143, 12.783], [-4.43, -4.577, 12.799], [-2.64, -7.617, 13.786], [-7.912, -7.625, 13.788], [-5.281, -3.055, 13.785], [-5.28, -6.099, 13.79], [-2.642, -10.672, 13.793], [-7.919, -10.672, 13.777], [-7.196, -16.111, 16.397], [-9.69, -18.437, 15.72], [-8.281, -22.094, 15.707], [-11.551, -21.112, 16.422], [-10.574, -15.289, 16.492], [-13.76, -23.638, 15.734], [-12.976, -17.847, 16.389], [-6.834, -13.985, 19.312], [-9.071, -16.696, 19.335], [-7.949, -19.891, 18.312], [-11.3, -19.199, 19.311], [-10.121, -22.456, 19.345], [-13.591, -21.873, 19.306], [-12.532, -15.907, 19.324], [-7.183, -15.975, 22.094], [-9.446, -18.587, 22.094], [-8.314, -21.853, 22.094], [-11.708, -21.2, 22.094], [-10.577, -15.322, 22.094], [-13.97, -23.812, 22.094], [-12.839, -17.934, 22.094], [-6.806, -14.016, 24.853], [-9.068, -16.628, 24.853], [-7.937, -19.894, 24.853], [-11.331, -19.24, 24.853], [-10.2, -22.506, 24.853], [-13.593, -21.853, 24.853], [-12.462, -15.975, 24.853]]}, "structure_relaxed_by_DFT": {"cell_angstrom": [[-7.918, -4.572, 0.0], [0.0, -9.143, 0.0], [0.0, 0.0, 30.353]], "elements": ["Ta", "Ta", "Ta", "Ta", "Ta", "Ta", "Ta", "Ta", "Ta", "N", "N", "N", "Ta", "Ta", "Ta", "Ta", "Ta", "Ta", "Ta", "Ta", "Ta", "N", "N", "N", "N", "N", "N", "Ta", "Ta", "Ta", "Ta", "Ta", "Ta", "Ta", "Ta", "Ta", "N", "N", "N", "Ta", "Ta", "Ta", "Ta", "Ta", "Ta", "Ta", "Ta", "Ta", "N", "N", "N", "N", "N", "N", "Tl", "Tl", "Tl", "Tl", "Tl", "Tl", "Tl", "Tl", "Tl", "Tl", "Tl", "Tl", "Tl", "Tl", "Tl", "Tl", "Tl", "Tl", "Tl", "Tl", "Tl", "Tl", "Tl", "Tl", "Tl", "Tl", "Tl", "Tl"], "positions_angstrom": [[-3.557, -6.166, 5.5], [-0.917, -1.594, 5.5], [-6.196, -10.738, 5.5], [-0.918, -7.548, 5.501], [-6.197, -7.548, 5.501], [-3.558, -2.977, 5.501], [-3.436, -9.144, 5.504], [-0.796, -4.572, 5.504], [-6.075, -4.572, 5.504], [-7.918, -4.572, 6.625], [-5.278, -9.143, 6.625], [-2.639, -4.572, 6.625], [-4.405, -7.63, 7.87], [-1.766, -3.058, 7.87], [-7.045, -12.202, 7.87], [-1.766, -6.085, 7.87], [-7.045, -6.085, 7.87], [-4.405, -10.657, 7.87], [-1.748, -9.143, 7.868], [-7.027, -9.143, 7.868], [-4.387, -4.572, 7.868], [-2.64, -7.62, 9.115], [-0.0, -3.048, 9.115], [-5.279, -3.048, 9.115], [-5.279, -6.096, 9.115], [-2.64, -1.524, 9.115], [0.0, -6.096, 9.115], [-3.524, -6.103, 10.371], [-0.885, -1.531, 10.374], [-6.162, -10.672, 10.371], [-0.884, -7.615, 10.372], [-6.163, -7.612, 10.372], [-3.524, -3.04, 10.374], [-3.511, -9.144, 10.374], [-0.874, -4.571, 10.371], [-6.151, -4.572, 10.371], [-7.919, -13.719, 11.552], [-5.277, -9.143, 11.551], [-2.642, -4.571, 11.551], [-4.381, -7.584, 12.794], [-1.739, -3.014, 12.796], [-7.025, -12.164, 12.786], [-1.741, -6.123, 12.786], [-7.016, -6.132, 12.795], [-4.38, -10.703, 12.796], [-1.802, -9.144, 12.795], [-7.07, -9.147, 12.787], [-4.441, -4.574, 12.794], [-2.643, -7.61, 13.774], [-7.91, -7.623, 13.774], [-5.287, -3.056, 13.774], [-5.279, -6.096, 13.775], [-2.64, -10.669, 13.78], [-7.918, -10.669, 13.763], [-7.187, -16.083, 16.321], [-9.738, -18.376, 15.75], [-8.277, -22.151, 15.737], [-11.544, -21.093, 16.314], [-10.565, -15.273, 16.45], [-13.674, -23.574, 15.755], [-12.952, -17.803, 16.297], [-6.839, -13.99, 19.074], [-9.092, -16.757, 19.082], [-7.934, -19.872, 18.1], [-11.313, -19.188, 19.077], [-10.059, -22.431, 19.091], [-13.572, -21.866, 19.077], [-12.566, -15.86, 19.085], [-7.184, -15.964, 21.711], [-9.446, -18.576, 21.711], [-8.315, -21.842, 21.711], [-11.708, -21.189, 21.711], [-10.577, -15.311, 21.711], [-13.971, -23.801, 21.711], [-12.84, -17.923, 21.711], [-6.807, -14.004, 24.469], [-9.069, -16.617, 24.469], [-7.938, -19.882, 24.469], [-11.331, -19.229, 24.469], [-10.2, -22.495, 24.469], [-13.594, -21.842, 24.469], [-12.463, -15.964, 24.469]]}, "run_times": ["search of a film's placings with PET-MAD (82 atoms): 50 s on 16 vCPUs (AMD EPYC).", "r²SCAN+rVV10 relaxation of a slab, 5 runs (28 to 82 atoms): 37 to 171 s each on 16 vCPUs (AMD EPYC, Intel Xeon)."]}